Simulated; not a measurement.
{"formula": "Bi(N3)3", "space_group": "P-1", "property": "relaxed structure and formation energy", "method": {"name": "r²SCAN+rVV10", "program": "dft", "known_error": "On layered crystals in our tests, it missed measured formation enthalpies by 0.08 eV per atom and volumes by 1.9% on average. Its competing phases and elements may have used any of our builds. Put on one zero, their energies agreed within 0.13 meV per atom in nine of ten, but about one magnetic run in fifty ended in another state."}, "notes": ["The values with spin–orbit coupling rest on a further run, with no atom moved. All the others leave it out. In our tests on four compounds of Pb, formation energies lay 0.12 eV per atom below measured enthalpies on average without the coupling, and 0.03 below with it.", "The hull is built from a list of measured and predicted phases of these elements, in the same method. Most of those were relaxed by a learned potential and then loosely by DFT, which in a few left the potential's cell as it was.", "Without spin–orbit coupling, which lowers free atoms of Tl, Pb, Bi and Po, the cohesive energy is too high.", "A label such as N1 counts that element's sites, in the structure's order.", "The formation energy is relative to rhombohedral Bi and N₂ molecules.", "Our list of phases has no other structure of this formula, so none was compared.", "r²SCAN makes azides too stable beside N₂. In our tests without dispersion, 11 metal azides all came out below their measured formation enthalpies (Gray and Waddington, 1956, Proc. R. Soc. Lond. A 235, 106), by 0.5 to 1.1 eV for each N₃ group. So an azide can seem stable though the real one would release energy by giving off N₂.", "Without spin–orbit coupling, the gap in r²SCAN+rVV10 of a compound of Pb, Bi or Po can be far wider than the real one, as it is in PbTe and Bi₂Te₃.", "With spin–orbit coupling a gap in r²SCAN+rVV10 is usually too narrow, so it needn't be nearer the real one than the gap without."], "values": {"formation_energy_eV_per_atom": 0.525, "energy_above_hull_meV_per_atom": 567, "cohesive_energy_eV_per_atom": 4.05, "band_gap_eV": 2.45, "gap_is_direct": false, "least_direct_gap_eV": 2.51, "density_g_per_cm3": 4.14, "volume_Å3_per_atom": 13.44, "magnetic_order": "none", "formation_energy_with_spin_orbit_eV_per_atom": 0.57, "band_gap_with_spin_orbit_eV": 1.96, "least_direct_gap_with_spin_orbit_eV": 2.01, "dimensions_of_bonding": 2, "is_polar": false, "nearest_neighbours_Å": {"N–N": 1.14, "Bi–N": 2.36}, "neighbours": {"Bi": "11 N at 2.36 to 3.20 Å [4 more N at 3.38 to 3.47 Å]", "N1, N2 and N8": "1 N at 1.20 to 1.21 Å and 2 Bi at 2.36 to 2.63 Å", "N3, N6 and N7": "2 N at 1.14 to 1.21 Å (177 to 178° apart)", "N4": "1 N at 1.14 Å", "N5 and N9": "1 N at 1.14 Å and 1 Bi at 2.85 to 3.01 Å (N–N–Bi 108 to 148°)"}, "lowest_mixture_of_other_formulas": [{"formula": "N2", "space_group": "P4_2/mnm", "share_of_atoms": 0.9, "formation_energy_eV_per_atom": -0.047, "structure_is_from": "the Materials Project"}, {"formula": "Bi", "share_of_atoms": 0.1}], "energy_above_that_mixture_meV_per_atom": 567}, "structure": {"cell": {"a": 6.397, "b": 6.746, "c": 6.794, "alpha": 79.99, "beta": 68.96, "gamma": 82.74}, "sites": [["Bi", "2i", 0.1884, 0.4156, 0.197], ["N", "2i", 0.1199, 0.6728, 0.4263], ["N", "2i", 0.1373, 0.3875, 0.8542], ["N", "2i", 0.192, 0.8359, 0.3539], ["N", "2i", 0.1857, 0.9131, 0.7898], ["N", "2i", 0.2655, 0.9895, 0.2849], ["N", "2i", 0.2759, 0.3389, 0.6922], ["N", "2i", 0.2883, 0.8006, 0.8706], ["N", "2i", 0.3942, 0.6772, 0.9571], ["N", "2i", 0.4006, 0.295, 0.535]], "relaxed_in": "r²SCAN+rVV10", "before_relaxation": {"source": "a measured one from the Crystallography Open Database", "space_group": "P-1", "cell": {"a": 6.541, "b": 6.834, "c": 6.981, "alpha": 81.65, "beta": 67.46, "gamma": 83.02}, "sites": [["Bi", "2i", 0.1787, 0.4324, 0.1911], ["N", "2i", 0.1264, 0.66, 0.4277], ["N", "2i", 0.1278, 0.3895, 0.8516], ["N", "2i", 0.1914, 0.8248, 0.3581], ["N", "2i", 0.192, 0.9053, 0.7963], ["N", "2i", 0.2556, 0.9772, 0.2946], ["N", "2i", 0.2695, 0.3346, 0.6932], ["N", "2i", 0.2878, 0.7933, 0.8718], ["N", "2i", 0.3898, 0.6703, 0.9544], ["N", "2i", 0.4019, 0.2852, 0.54]]}}, "measured": ["Measured at 173 K: a = 6.541 Å, b = 6.834 Å, c = 6.981 Å, α = 81.65°, β = 67.46° and γ = 83.02° (Inorganic Chemistry, 2013; COD 4334925). The relaxed volume is 5.5% smaller. In the measured cell, the relaxed fractional coordinates put every atom within 0.14 Å of its measured place."], "notes_on_the_results": {"notes": ["DFT reaches this structure both by itself and after a learned potential has taken the relaxation's first steps. No distortion of lower symmetry was looked for, except any that an order of spins or orbitals brings, so the crystal may be unstable against one.", "Its volume ends 5% smaller than in the measured structure from which it began. The calculation leaves out thermal and zero-point expansion.", "Through its 11 N, Bi shares edges with 3 Bi.", "The strongest bonds, judged by their lengths, form layers, and the shortest contact between those is Bi–N at 2.85 Å.", "No moments survive from a start with parallel spins.", "The band gap is indirect, from Γ to the zone-boundary point k = (0, 0.5, 0). The least direct gap lies at Γ. Here k is in the reciprocal axes of the conventional cell."]}, "run_times": {"relaxation_and_ground_state": ["r²SCAN+rVV10 single point, 2 runs (20 atoms, 36 k-points, spin-polarised): 6 s each on 16 vCPUs (AMD EPYC).", "r²SCAN+rVV10 single point (20 atoms, 3×3×3 k-mesh): 6 s on 4 vCPUs (Intel Xeon 6975P-C).", "r²SCAN+rVV10 relaxation (20 atoms, 36 k-points, 11 steps): 6 s on one H100 GPU.", "r²SCAN+rVV10 relaxation (20 atoms, 3×3×3 k-mesh, 8 steps): 11 s on 4 vCPUs (AMD EPYC 9R45).", "r²SCAN+rVV10 relaxation (20 atoms, 150 k-points, 2 steps): 7 s on 16 vCPUs (AMD EPYC).", "r²SCAN+rVV10 single point with band energies (20 atoms, 36 k-points, bands at 155 k-points): 7 s on 16 vCPUs (AMD EPYC).", "r²SCAN+rVV10 single point with band energies (20 atoms, 36 k-points, bands at 29 k-points): 9 s on 4 vCPUs (Intel Xeon 6975P-C).", "r²SCAN+rVV10+SOC single point with band energies (20 atoms, 3×3×3 k-mesh, bands at 13 k-points): 9 s on 16 vCPUs (AMD EPYC).", "r²SCAN+rVV10+SOC single point with band energies (20 atoms, 3×3×3 k-mesh, with a search for the band edges over many further k-points): 3 s on one H100 GPU.", "Together these used 11 vCPU-minutes and 9 s of an H100."]}}